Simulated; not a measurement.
{"formula": "Ta3Fe8Ga", "space_group": "P3m1", "property": "Bader charges", "method": {"name": "r²SCAN, with Bader's analysis of the density", "program": "our DFT code", "known_error": "In our tests on over 100 crystals, our DFT code's and VASP's mean charges of an element differed by 0.01 e in the median, and by about 0.3 e at most, in perchlorates, where our DFT code's match a calculation with all the electrons."}, "notes": ["Sites are numbered by element in the order of the structure's list, and are given only where an element's atoms differ by 0.05 e or more.", "A Bader charge is not an oxidation state: in a salt it's usually smaller, and in an alloy it also counts how the atoms share the space.", "Our own script averages the atoms' charges, and gives any maximum of the density on a bond between two like atoms of a non-metal or metalloid to those atoms.", "Electrons between the atoms, as in an electride, count as an atom's unless the density has a maximum there.", "The values leave out spin–orbit coupling.", "The remaining notes are on the crystal's structure and ground state.", "r²SCAN puts the magnetic metals Cr, Fe and Co too low in energy beside many of their compounds, so one that has been made can seem unstable, most of all where that element is among its competing phases.", "r²SCAN can give a metal moments that are too large, or that the real one lacks, and can choose the wrong order."], "values": {"mean_charges_e": {"Ta": 0.93, "Fe": -0.35, "Ga": -0.01}, "charges_of_unlike_sites_e": {"Fe1": -0.37, "Fe2": -0.28, "Fe3": -0.38, "Fe4": -0.33}, "mean_basin_volumes_Å3": {"Ta": 15.0, "Fe": 12.4, "Ga": 14.4}}, "structure": {"cell": {"a": 4.83, "c": 7.838}, "sites": [["Ta", "1a", 0, 0, 0], ["Ta", "1a", 0, 0, 0.3819], ["Ta", "1b", "1/3", "2/3", 0.5105], ["Fe", "1c", "2/3", "1/3", 0.4414], ["Fe", "1c", "2/3", "1/3", 0.9422], ["Fe", "3d", 0.4967, 0.5033, 0.1929], ["Fe", "3d", 0.8351, 0.1649, 0.6922], ["Ga", "1b", "1/3", "2/3", 0.885]], "relaxed_in": "r²SCAN", "starting_structure": "a calculated one, made by putting other elements into a structure from the Materials Project or the Crystallography Open Database and relaxing it with the learned potential PET-OMat"}, "ground_state": {"method": "r²SCAN", "program": "our DFT code", "energy_above_hull_meV_per_atom": 60, "magnetic_order": "ferrimagnetic"}, "run_times": {"this_property": ["Our DFT code, r²SCAN single point with Bader charges (12 atoms, 800 k-points, spin-polarised): 71 s on 16 vCPUs (AMD EPYC)."]}}